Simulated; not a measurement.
{"formula": "Mo3Ga8", "space_group": "C2/m", "property": "optical response and colour of a metal", "method": {"name": "r²SCAN", "program": "dft", "known_error": "In our tests on 21 metals, its reflectance near 633 nm missed the measured one by 4 percentage points in the median, but by 19 to 28 in copper, TiN and AuAl₂, and in an earlier test by 38 in VN."}, "notes": ["The spectrum is that of independent particles, without local fields or spin–orbit coupling. The free electrons' damping isn't calculated, but taken as 0.1 eV. The transitions between bands are smeared by 0.1 eV, and their lifetimes, which would smooth peaks and dips, are left out.", "A reflectance is a flat surface's at normal incidence, and the colour is that of its mirror reflection in daylight. They and ε are means over polarisations. The film is free-standing and has that mean ε, and the sunlight is AM1.5G. The sphere is far smaller than the wavelength, and a value for a range is a mean over photon energy."], "caution": "Some of these results are doubtful; see the notes after them.", "structure": {"cell": {"a": 9.225, "b": 3.623, "c": 10.027, "beta": 99.28}, "sites": [["Mo", "2a", 0, 0, 0], ["Mo", "4i", 0.0948, 0, 0.6601], ["Ga", "4i", 0.1855, 0, 0.2797], ["Ga", "4i", 0.2723, 0, 0.911], ["Ga", "4i", 0.3683, 0, 0.5415], ["Ga", "4i", 0.4619, 0, 0.1782]], "relaxed_in": "r²SCAN", "starting_structure": "a calculated one from the Alexandria database"}, "values": {"unscreened_plasma_energy_of_free_electrons_eV": null, "polarisation_of_plasmon_and_onset": "none, as they are those of the mean ε", "lowest_plasmon_eV": null, "interband_onset_eV": null, "reflectance_percent": {"450 nm": 53, "550 nm": 52, "633 nm": 50, "650 nm": 50}, "permittivity_at_633_nm": {"ε1": 24, "ε2": 19}, "interband_ε2": {"0.5 eV": 8.9, "0.75 eV": 9.0, "1 eV": 10, "1.25 eV": 12, "1.5 eV": 14, "2 eV": 19, "3 eV": 22, "5 eV": 21}, "colour_CIELAB": {"L*": 77, "a*": -1, "b*": -1, "C*": 1}, "sunlight_absorbed_by_an_opaque_piece_percent": 50, "daylight_through_a_10_nm_film_percent": 17, "width_of_hyperbolic_range_eV": 0.0, "absorption_of_a_small_sphere_in_water_um2_per_um3": {"400 to 700 nm": 5.8, "700 to 1350 nm": 1.7}, "mean_interband_ε2_from_800_to_2500_nm": 11}, "ground_state": {"method": "r²SCAN", "program": "dft", "energy_above_hull_meV_per_atom": 31, "magnetic_order": "none"}, "notes_on_the_results": {"notes": ["In this method it is a semimetal, whose few free carriers depend on how the Fermi level is smeared. Their plasma energy comes out about 0.9 eV (1.1 at 47° from a, 0.9 along b and 0.8 at 38° from c), which is too rough to count as a value, and the plasmon gets none either.", "Up to 8 eV, the mean ε₂ of the transitions between bands has a local peak of 25 at 3.5 eV. It is already over 1 at 0.3 eV, the lowest energy that is looked at, so no onset is given.", "At 633 nm, depending on the polarisation, the reflectance runs from 46 to 54%, a contrast of 8 points.", "The absorption of a small sphere of it in water has no strong, clear peak between 0.5 and 5 eV, but rises to 24 μm² per μm³ by 5 eV. The sphere's plasmon needs ε₁ near −3.5 and a small ε₂.", "From 4.18 eV to 5.31 eV, ε₁ is negative for one polarisation and positive for another. But to count as hyperbolic it has to be larger in size than ε₂ in both, and no such range is 0.05 eV wide. Within that stretch it comes nearest at 4.97 eV, where ε is −6.5 + 22i at 10° from c and 6.1 + 21i at 19° from a."]}, "run_times": {"this_property": ["r²SCAN single point with independent-particle optics (11 atoms, 384 k-points, 192-point k-mesh for the optics, 140 bands, k·p interpolation between the k-points): 46 s on 16 vCPUs (AMD EPYC)."]}}